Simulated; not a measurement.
{"formula": "Ag2SnGeS4", "space_group": "Pmn2_1", "property": "point defect", "of": {"defect": "S vacancy", "site": ["S", "4b", 0.2037, 0.1863, 0.5945]}, "method": {"name": "r²SCAN supercell at one k-point, searched from several starting structures in PBEsol, corrected for its size, and set against HSE06's band edges", "program": "VASP 6.6.1, with our DFT code for the band edges and the permittivity, and pydefect 0.10.1 for the correction", "known_error": "Seven anion vacancies' levels were 0.6 eV from measured ones on average; formation energies were 0.5 eV off for Schottky and Frenkel pairs, nearly all in halides, and a like calculation of neutral oxygen vacancies was 0.8 eV off."}, "notes": ["Charges from +2 to 0 were calculated, in a supercell of 64 atoms whose images lie 12.5 Å apart. There, at one mean-value k-point, away from Γ, VASP relaxed nine defect structures with PBEsol, and then, with r²SCAN, the best at each charge that the defect held. A relaxation stops, often at its first step in the second functional, once it is predicted to gain under 4 meV more in the first or 8 meV in the second, and that gain is counted. One that runs out of steps may have up to 50 meV left. The size correction (after Kumagai and Oba) uses a static permittivity of 10 to 25 by axis. Of three sites it is on the one that is lowest at a charge of +2, by 0.22 and 0.44 eV in PBEsol. Its other charges were started only there, and on another site its levels may differ.", "Only the nearest neighbours are listed, so longer bonds may be left out.", "The remaining notes are on the crystal's structure and ground state.", "r²SCAN puts Cu's and Ag's filled d levels too high, so such a compound's gap is typically 0.6 to 1.1 eV too narrow, and can close."], "caution": "Some of these results are doubtful; see the notes after them.", "structure": {"cell": {"a": 9.177, "b": 6.549, "c": 6.229}, "sites": [["Ag", "4b", 0.2464, 0.2007, 0], ["Sn", "2a", 0, 0.7357, 0.0324], ["Ge", "2a", 0, 0.3385, 0.4964], ["S", "2a", 0, 0.347, 0.1324], ["S", "2a", 0, 0.663, 0.6123], ["S", "4b", 0.2037, 0.1863, 0.5945]], "relaxed_in": "r²SCAN", "starting_structure": "a calculated one from the Alexandria database"}, "values": {"host_band_gap_eV": 2.19, "stable_charges": [2, 0], "further_charges_may_be_stable": true, "transition_levels": [{"charges": "+2/0", "above_valence_band_eV": 0.32, "below_conduction_band_eV": 1.87}], "formation_energy_with_fermi_level_at_valence_band_top_eV": {"+2": 0.33, "+1": 0.98, "0": 0.97}, "formation_energy_with_fermi_level_in_mid_gap_eV": 0.97, "growth_for_these_energies": {"favours_the_defect": "most", "chemical_potentials_from_elements_at_0_K_eV": {"S": -0.55}, "in_equilibrium_with": ["the phases into which the crystal would decompose, in its place", "elemental Ag", "solid SnS from the Materials Project", "solid SnGeS₃ from the Materials Project", "solid Ag₂GeS₃ from our own calculations"]}, "opposite_growth": {"chemical_potentials_from_elements_at_0_K_eV": {"S": -0.51}, "in_equilibrium_with": ["the phases into which the crystal would decompose, in its place", "solid SnS from the Materials Project", "solid Sn₂S₃ from the Materials Project"], "adds_to_formation_energy_eV": 0.05}, "capture_of_a_carrier": {"charge_before": 2, "captures": "electron", "zero_phonon_line_eV": 1.54, "relaxation_energy_eV": 0.66, "mean_phonon_energy_meV": 27, "huang_rhys_factor": 24.6, "classical_barrier_to_nonradiative_capture_eV": 0.29, "emission_peak_if_radiative_eV": 0.88, "emission_width_at_300_K_eV": 0.45}}, "ground_state": {"method": "r²SCAN", "program": "our DFT code", "energy_above_hull_meV_per_atom": 11, "magnetic_order": "none"}, "notes_on_the_results": {"notes": ["Aligned by the mean electrostatic potential, HSE06's valence-band top lies 0.27 eV below r²SCAN's, and its conduction-band bottom 0.15 eV above r²SCAN's, whose gap is 1.77 eV with the supercell's settings. These values leave out spin–orbit coupling, which narrows the ground state's gap by 0.02 eV. Unless it is said below, a deep level stays put while those edges move, so its depth changes by that edge's shift.", "The level (+2/0) takes more than one electron at once (negative U), and there the charge +1 lies 0.33 eV higher.", "At a charge of +2, one Ge atom nearby moves 1.0 Å away from the site, and then has 3 S at 2.12 to 2.20 Å. At a charge of 0, its nearest Ge (at first 2.21 Å away) moves about 0.45 Å inwards, and its 2 nearest Ag (at first 2.56 to 2.64 Å away) move about 0.5 Å outwards.", "These energies put the crystal 11 meV per atom above its competing phases of other formulas, which is within the functional's error, so it is taken as level with them, which narrows the chemical potentials' range or fixes them.", "At a charge of +2 the defect can capture an electron from the conduction-band bottom, which frees 1.54 eV. The atoms then move, by 5.3 amu^½ Å in mass-weighted distance, and give 0.66 eV to phonons, so the emission peaks at 0.88 eV. Of that relaxation, 0.08 eV is the correction for the cell's size, mostly for the ions' polarisation beyond it. The motion and its forces are only those within the cell. By the forces that set off that motion, the phonons' mean energy is 27 meV, and so the Huang–Rhys factor is 25. That makes the band 0.31 eV wide at half its height in the cold, and 0.45 eV at 300 K. The two states' parabolas cross 0.29 eV up, which is the classical barrier to capture without light. Any error in HSE06's gap passes into these energies. This capture is at the level (+2/+1), 0.66 eV above the valence-band top and 1.54 eV below the conduction-band bottom. That isn't among the levels above, since the state at a charge of +1 misses being stable by 0.33 eV where it comes nearest. In that state, with one unpaired electron and 66% of the atoms' spin on one Ge, two S and one Ag, one Ge atom nearby moves 1.4 Å away from the site, and then has 3 S at 2.21 to 2.30 Å and 1 Ag at 2.61 Å. Stiff modes rule the phonons' mean energy, so the Huang–Rhys factor is a lower bound. In our tests in GaN, this method's emission peaks were 0.15 to 0.9 eV too low.", "No run was made at a negative charge, since the search stops where PBEsol shows no level of the defect's own for more electrons, so such a state isn't ruled out.", "A separate search, for the crystal's doping limits, found this defect lower, with a formation energy at the valence-band top of 3.81 eV at a charge of −2, though perhaps on another site. So a stable charge or a level may be missing or wrong here."]}, "run_times": {"this_property": ["Our DFT code, r²SCAN single point (16 atoms, 24 k-points): 12 s on 4 vCPUs (AMD EPYC).", "Our DFT code, HSE06 single point with band energies (16 atoms, 24 k-points, bands at 9 k-points): 3.4 min on 16 vCPUs (AMD EPYC).", "Our DFT code, r²SCAN single point with band energies (16 atoms, 64 k-points, bands at 4 k-points): 21 s on 4 vCPUs (Intel Xeon).", "Our DFT code, r²SCAN DFPT Γ-point phonons, permittivity and Born charges with their ground state (16 atoms, 36 k-points, 567-point k-mesh for the density and further k-points of its own for the field's response): 5.6 min on 16 vCPUs (AMD EPYC).", "pydefect, finite-size charge corrections, 10 runs: 1 to 3 s each on 4 vCPUs, summing to 21 s.", "Its runs, timed or not, include those on the perfect crystal, and any on an element, but not those behind its hull of competing phases."]}}